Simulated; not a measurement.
{"formula": "Hf2FeNiIr2Al2", "space_group": "P-4m2", "property": "magnetic moments under pressure", "method": {"name": "r²SCAN, from cells of slightly less and more volume with the shape and atoms relaxed, at 0 K", "program": "dft", "known_error": "In our tests of r²SCAN on three strongly magnetic metals, the net moment's fall with pressure was within 12% of the measured one in two of them, but three times too small in YFe₂, and in 29 crystals whose d ln m/d ln V was 1 or more, another meta-GGA found no magnetic order in half, and typically differed by a factor of two in the rest."}, "notes": ["The values leave out spin–orbit coupling.", "The remaining notes are on the crystal's structure and ground state.", "r²SCAN puts the magnetic metals Cr, Fe and Co too low in energy beside many of their compounds, so one that has been made can seem unstable, most of all where that element is among its competing phases.", "r²SCAN can give a metal moments that are too large, or that the real one lacks, and can choose the wrong order."], "values": {"log_moment_slope_with_log_volume": 4.95, "hydrostatic_bulk_modulus_GPa": 191}, "structure": {"cell": {"a": 4.391, "c": 6.135}, "sites": [["Hf", "2g", 0, 0.5, 0.2491], ["Fe", "1a", 0, 0, 0], ["Ni", "1c", 0.5, 0.5, 0.5], ["Ir", "1b", 0.5, 0.5, 0], ["Ir", "1d", 0, 0, 0.5], ["Al", "2g", 0, 0.5, 0.7541]], "relaxed_in": "r²SCAN", "starting_structure": "a calculated one from the Open Quantum Materials Database"}, "ground_state": {"method": "r²SCAN", "program": "dft", "energy_above_hull_meV_per_atom": 27, "magnetic_order": "antiferromagnetic"}, "notes_on_the_results": {"notes": ["With 2% less and more volume (steps of 0.02 in ln V), and the shape and atoms relaxed, in the same magnetic order, the pressure changes by +4.01 and −3.61 GPa, which is a bulk modulus of 191 GPa. Each 1% of volume changes a by 0.35% and c by 0.29%.", "The integral of the spin density's size, which is 0.24 μB per atom, changes by −9.24% when squeezed and by +10.56% when stretched, so d ln m/d ln V is 4.95."]}, "run_times": {"this_property": ["r²SCAN relaxation in a fixed cell, 5 runs (16 atoms, 392 k-points, spin-polarised): from 61 s (2 steps) to 1.8 min (3 steps) on 16 vCPUs (AMD EPYC), summing to 6.9 min."]}}